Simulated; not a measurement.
{"formula": "CaWO4", "space_group": "I4_1/a", "property": "an insulator's quasiparticle gap, as photoemission measures it", "method": {"name": "G₀W₀, starting from the crystal as relaxed in r²SCAN", "program": "dft", "settings": {"start": "PBE"}, "as_run": ["G₀W₀ from PBE, by the DFT code, on the structure that r²SCAN relaxed in the DFT code, with the screening's full dependence on frequency and without spin–orbit coupling or phonons."], "by_quantity": ["band gap, least direct gap: G₀W₀ from PBE"], "in_general": "One step of many-body perturbation theory corrects a starting functional's band edges for screened exchange and correlation. Excitons, phonons and spin–orbit coupling, which usually lower absorption edges, are left out. Started from r²SCAN it averaged 0.1 eV above 24 simple solids' measured gaps, and started from HSE06 0.3, scattering by 0.2. From r²SCAN, shallow filled d levels left gaps too narrow, by 1.4 eV in CuCl and 0.5 in ZnO, probably partly because our basis is incomplete. The DFT code calculates the quasiparticle levels. Our own scripts extrapolate them in plane waves and k-points, interpolate the corrections onto the crystal's denser bands, and for heavy atoms may estimate spin–orbit coupling from its effect in r²SCAN.", "caveats": ["One step of GW depends on its start. From PBE it usually leaves gaps too narrow, most with shallow filled d levels, or where it more than doubles PBE's gap."]}, "notes": ["G₀W₀ from PBE, by the DFT code, on the structure that r²SCAN relaxed in the DFT code, with the screening's full dependence on frequency and without spin–orbit coupling or phonons."], "caution": "Some of these results are doubtful; see the notes after them.", "values": {"band_gap_by_G₀W₀_from_PBE_in_eV": 6.33, "least_direct_gap_by_G₀W₀_from_PBE_in_eV": 6.33, "excess_of_the_least_direct_gap_over_the_band_gap_by_G₀W₀_from_PBE_in_eV": 0}, "structure": {"origin_choice": 2, "cell": {"a": 5.241, "c": 11.345}, "sites": [["Ca", "4a", 0, 0.25, 0.125], ["W", "4b", 0, 0.25, 0.625], ["O", "16f", 0.1539, 0.0086, 0.7109]], "relaxed_in": "r²SCAN", "starting_structure": "a measured one from the Crystallography Open Database"}, "notes_on_the_results": {"notes": ["Band gap by G₀W₀: 6.33 eV, direct, at Γ. Other k-points, in another valley or along a flat band, lie so near an edge in energy that whether the gap is direct is too close to tell. Taken at face value, the valence band is 0.02 eV lower at a point near k = (0, 0, 0.5) than at Γ, and the conduction band is 0.05 eV higher at a point near k = (0, 0, 0.5) than at Γ. Here k is in the reciprocal axes of the conventional cell.", "In PBE, G₀W₀'s two edge states lie 4.19 eV apart. With bare exact exchange in place of PBE's exchange and correlation they would lie 14.8 eV apart, so screening takes back 8.5 eV. The quasiparticles' weights Z are 0.76 at the top and 0.80 at the bottom.", "Convergence: 32 k-points, with the screening and the empty bands cut off at 100 eV, give an unconverged 6.19 eV. Extrapolating the mesh, from 16 and 32 points, changes that by 0.00 eV. Extrapolating the basis, by runs with harder PAW files and cutoffs of up to 260 eV on a coarser mesh, and by a remainder that is fitted to higher cutoffs in small cells, changes it by +0.15 eV. The numerical error is about ±0.07 eV, mostly from the basis.", "Spin–orbit coupling narrows r²SCAN's gap by 0.04 eV."], "on_the_method": {"caveats": ["The numerical error is about ±0.07 eV, mostly from the basis."], "uncertainty_of_the_calculation": {"band gap": "0.07 eV"}}}, "run_times": {"this_calculation": ["G₀W₀@PBE quasiparticle energies with their ground state, 4 runs (12 atoms): from 50 s (16 k-points, 402 bands, 100 eV screening cutoff) to 2.5 min (16 k-points, 443 bands, 105 eV screening cutoff) on 4 vCPUs (AMD EPYC), summing to 6.8 min.", "G₀W₀@PBE quasiparticle energies with their ground state, 2 runs (12 atoms, 16 k-points): 6.4 min (812 bands, 165 eV screening cutoff) and 22 min (1,545 bands, 260 eV screening cutoff) on 16 vCPUs (AMD EPYC).", "r²SCAN single point with band energies (12 atoms, 75 k-points, bands at 5 k-points): 11 s on 4 vCPUs (Intel Xeon).", "r²SCAN+SOC single point with band energies (12 atoms, 75 k-points, with a search for the band edges over many further k-points): 33 s on 16 vCPUs (Intel Xeon).", "Together these used 8.1 vCPU-hours."]}}